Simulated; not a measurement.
{"material": "amorphous La₄₇Al₂₈Hf₂₅ oxide", "nominal_atomic_percent": {"Al": 10.67, "Hf": 9.52, "La": 17.9, "O": 61.9}, "how_its_cells_were_made": "The learned potential PET-MAD-S 1.6 cooled 6 melts of about 98 atoms (starting temperature 4100 to 4500 K) at 91 to 98 K/ps, with its pressure corrected to DFT's, to 45% of their starting temperature, and then to 300 K in a few ps. VASP, in r²SCAN+rVV10 without spin, then relaxed each glass's atoms and volume at 0 K. Springs kept the hot anions from pairing. So fast a quench leaves more disorder than a real glass has, and the composition may really crystallise or unmix.", "cells": 6, "density": {"method": "The volume that VASP's r²SCAN+rVV10 gave after the learned potential's quench.", "known_error": "It was 4% from the measured density (root mean square) in 45 oxide glasses and dense films.", "g_per_cm3": 6.31}, "thermal_conductivity": {"method": "Calculated by the harmonic theory of Allen and Feldman, in r²SCAN+rVV10 without spin, by our plane-wave PAW DFT code. That relaxed each cell's atoms again at its volume, to 0.003 eV/Å, and found its force constants by perturbation theory, at 500 eV and Γ. They were interpolated to 4×4×4 wavevectors, with the long-ranged forces of the Born charges. A mode's diffusivity sums its couplings to the others by the heat flux, and we gave that sum's delta function a Gaussian's standard deviation of 1 to 1.1 meV, which is four spacings of the lower half of the modes. The modes have Bose–Einstein statistics, and the structure is frozen at every temperature. Anharmonicity, the long free paths of sound waves, any electrons' heat and a film's interfaces are left out.", "known_error": "It usually reads low, and it failed its check on films. For about 55 bulk oxide glasses at room temperature, it gave a median 0.8 of the measured value, and 0.65 to 1.1 for eight in ten. About a quarter of those were measured as diffusivities, which we multiplied by our own heat capacities. For 19 oxide and nitride films the median was 0.8 too, but that range was 0.5 to 1.6, and it predicted the changes between one laboratory's films no better than assuming none. In–Zn and In–Ga–Zn oxides read 0.45 to 0.75, and no oxide of Hf or Zr could be checked. Other temperatures are nearly unchecked, and the cold values can be much lower still, as Si₃N₄'s was at 100 K.", "numerical_tests": "In tests on three to fourteen oxide cells each, other k-points, a higher cutoff or HSE06 moved the value at 300 K by under 2%. Twice the atoms moved Al₂O₃'s by 2%, and SiO₂'s by −1 ± 8%. VASP's force constants, with our own sum, agreed within 3% in two cells.", "at_300_k_w_per_m_k": 0.729, "its_standard_error_over_the_cells": 0.007, "by_cell_at_300_k_w_per_m_k": {"1": 0.703, "2": 0.741, "3": 0.738, "4": 0.749, "5": 0.712, "6": 0.733}, "thermal_diffusivity_at_300_k_mm2_per_s": 0.329, "by_temperature_w_per_m_k": {"100 K": 0.38, "150 K": 0.516, "200 K": 0.614, "250 K": 0.682, "300 K": 0.729, "400 K": 0.788, "500 K": 0.82, "600 K": 0.84}}, "minimum_thermal_conductivity": {"method": "Cahill and Pohl's formula, for comparison, with the speeds of sound from Voigt's averages of VASP's r²SCAN+rVV10 elastic constants. For those a learned potential proposed how the ions follow a strain.", "known_error": "For about 75 oxides and nitrides, the value at 300 K was a median 1.0 times the measured one, and 0.7 to 1.6 for eight in ten. Such cells' Young's moduli average about a fifth under the measured ones, so the speeds are probably a tenth low.", "longitudinal_and_transverse_speeds_km_per_s": [4.73, 2.44], "at_300_k_w_per_m_k": 0.82, "at_high_temperature_w_per_m_k": 0.9}, "thermodynamics": {"method": "Our harmonic sums over the same r²SCAN+rVV10 modes of our DFT code, at constant volume.", "known_error": "They weren't checked against measurements. They leave out anharmonicity, expansion, the glass transition and the configurational entropy.", "heat_capacity_j_per_g_k": {"100 K": 0.159, "150 K": 0.23, "200 K": 0.283, "250 K": 0.323, "300 K": 0.352, "400 K": 0.389, "500 K": 0.41, "600 K": 0.423}, "vibrational_entropy_at_300_k_j_per_k_and_mole_of_atoms": 21.6, "zero_point_energy_mev_per_atom": 65.2}, "vibrations": {"method": "Our sums over the same harmonic r²SCAN+rVV10 modes and Allen–Feldman diffusivities of our DFT code, with the cells pooled. A participation ratio is 1 where all atoms share a mode's energy equally.", "known_error": "They weren't checked against measurements. In four cells of various glasses, VASP's wavenumbers agreed within about 5 cm⁻¹ (root mean square). So small a cell describes the lowest band poorly, and overstates a localised mode's participation ratio.", "columns": ["per cent of the modes", "their mean diffusivity in mm²/s", "per cent of the conductivity at 300 K", "their mean participation ratio at Γ", "per cent of the infrared intensity at Γ, by the Born charges of every cell"], "by_wavenumber_per_cm": {"0 to 50": [2.4, 0.704, 6.8, 0.16, 0.3], "50 to 100": [9.5, 0.454, 16.9, 0.22, 1.3], "100 to 150": [10.8, 0.378, 15.7, 0.27, 3.5], "150 to 200": [9.2, 0.296, 10.1, 0.36, 6.3], "200 to 250": [8.2, 0.246, 7.2, 0.4, 8.2], "250 to 300": [8.0, 0.288, 7.8, 0.37, 13.5], "300 to 350": [7.7, 0.315, 7.8, 0.37, 11.5], "350 to 400": [7.2, 0.333, 7.3, 0.36, 9.3], "400 to 450": [6.2, 0.334, 5.9, 0.34, 7.1], "450 to 500": [5.8, 0.308, 4.7, 0.32, 6.4], "500 to 550": [4.8, 0.299, 3.4, 0.3, 5.4], "550 to 600": [3.9, 0.257, 2.2, 0.24, 4.0], "600 to 650": [3.1, 0.189, 1.2, 0.2, 4.3], "650 to 700": [3.1, 0.17, 0.9, 0.16, 4.7], "700 to 750": [3.2, 0.162, 0.8, 0.15, 5.0], "750 to 800": [2.9, 0.176, 0.7, 0.13, 4.3], "800 to 850": [2.4, 0.119, 0.4, 0.08, 3.2], "850 to 900": [1.2, 0.075, 0.1, 0.04, 1.3], "900 to 950": [0.2, 0.044, 0.0, 0.02, 0.4]}}, "dielectric_response": {"method": "Perturbation theory in r²SCAN+rVV10 by our DFT code, on a shifted 2×2×2 mesh, with the ions' part from the harmonic modes at Γ. One soft mode can dominate that part in a cell, so these are medians over every cell.", "known_error": "These weren't themselves checked against measurements. In 356 oxide cells both constants were a median 2% above those of a method in VASP, whose static constant erred by about 25% against measured oxides. That one was 1.6 to 1.8 times too high for five of nine films with much La or Zr, and only 0.4 to 0.6 of the four highest measured constants, those of Nb₂O₅, SrTa₂O₆, LaLuO₃ and a bismuth borate.", "electronic_dielectric_constant": 3.84, "static_dielectric_constant": 19.4, "mean_born_charges_e": {"Al": 2.75, "Hf": 4.67, "La": 4.08, "O": -2.37}}, "run_times": ["r²SCAN+rVV10 relaxation, perturbation theory with a field and Allen–Feldman sums in our DFT code, 6 runs (97 to 100 atoms): 570 to 699 s each on 16 vCPUs (AMD EPYC)."]}